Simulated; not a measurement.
{"material": "amorphous Zr₇₇Ti₂₃ oxide", "nominal_atomic_percent": {"O": 66.67, "Ti": 7.67, "Zr": 25.67}, "how_its_cells_were_made": "The learned potential PET-MAD-S 1.6 cooled 6 melts of about 102 atoms (starting temperature 3500 to 3900 K) at 79 to 240 K/ps, with its pressure corrected to DFT's, to 45% of their starting temperature, and then to 300 K in a few ps. VASP, in r²SCAN+rVV10 without spin, then relaxed each glass's atoms and volume at 0 K. Springs kept the hot anions from pairing. So fast a quench leaves more disorder than a real glass has, and the composition may really crystallise or unmix.", "cell": "Number 5 of 6. One cell's values scatter about the glass's.", "atoms_in_the_cell": {"O": 68, "Ti": 8, "Zr": 26}, "structure": {"method": "A learned potential's quench, last relaxed in r²SCAN+rVV10 by our DFT code.", "cubic_cell_side_angstrom": 10.663, "positions_angstrom": {"O": [[2.29, 4.32, 8.35], [10.38, 10.41, 8.96], [2.72, 6.89, 2.09], [1.9, 1.83, 9.34], [7.61, 4.69, 6.47], [4.71, 5.46, 8.02], [9.63, 7.82, 8.24], [2.0, 9.19, 7.01], [5.54, 4.82, 0.22], [10.26, 2.11, 8.12], [6.99, 6.94, 5.77], [1.78, 4.07, 0.19], [2.96, 0.96, 4.32], [3.6, 4.51, 1.88], [5.0, 2.05, 3.5], [8.02, 1.22, 3.52], [0.68, 3.57, 3.25], [8.08, 10.47, 7.85], [2.47, 9.85, 9.57], [3.4, 1.03, 7.05], [0.18, 0.62, 3.63], [8.2, 6.8, 3.36], [5.08, 2.95, 8.71], [0.82, 0.9, 6.34], [9.95, 8.78, 2.7], [5.85, 7.57, 0.71], [8.83, 7.79, 0.42], [0.95, 8.11, 4.84], [3.51, 9.27, 4.98], [8.29, 1.68, 10.11], [9.01, 3.96, 4.5], [3.58, 6.26, 10.47], [2.31, 5.45, 4.2], [4.77, 8.06, 3.19], [7.72, 9.36, 4.92], [9.7, 5.09, 8.09], [9.58, 10.46, 0.71], [8.36, 5.17, 1.13], [9.6, 2.15, 1.69], [4.31, 8.33, 9.39], [4.17, 6.82, 5.47], [9.96, 3.62, 10.2], [4.9, 0.29, 9.35], [0.0, 6.13, 3.08], [6.25, 1.47, 6.52], [5.9, 5.01, 3.07], [1.51, 6.04, 6.49], [7.58, 2.96, 8.26], [6.1, 10.49, 1.96], [7.11, 5.26, 8.91], [1.13, 8.62, 0.65], [5.38, 9.13, 7.06], [5.59, 10.58, 4.69], [1.46, 7.12, 8.95], [7.18, 10.24, 10.3], [3.73, 10.22, 1.14], [9.68, 6.59, 5.79], [7.14, 7.8, 8.8], [3.98, 2.3, 0.51], [0.36, 3.59, 6.18], [8.86, 1.45, 5.96], [2.89, 3.27, 5.91], [1.3, 0.79, 0.92], [6.92, 2.67, 1.17], [10.11, 9.45, 6.11], [2.08, 9.51, 3.0], [0.26, 6.01, 0.61], [5.24, 3.99, 5.91]], "Ti": [[10.01, 2.24, 3.4], [2.85, 0.79, 10.59], [9.86, 0.3, 7.24], [6.05, 4.05, 7.61], [0.56, 9.82, 1.86], [2.44, 7.98, 10.19], [7.38, 0.51, 5.08], [9.34, 6.58, 1.63]], "Zr": [[4.46, 1.98, 5.5], [1.56, 10.25, 5.01], [4.7, 6.33, 1.84], [0.57, 5.11, 9.48], [8.2, 6.52, 7.54], [3.66, 4.06, 10.02], [10.44, 1.54, 10.24], [7.39, 5.32, 4.44], [5.18, 3.23, 2.0], [6.72, 1.07, 8.6], [2.76, 7.53, 4.02], [3.38, 5.19, 6.39], [8.83, 9.13, 9.64], [7.86, 0.8, 1.42], [1.71, 2.38, 7.35], [5.42, 9.54, 0.24], [1.56, 5.05, 2.02], [9.13, 3.33, 6.78], [0.63, 7.77, 7.03], [3.73, 9.86, 7.87], [0.38, 5.13, 4.85], [5.61, 6.61, 9.54], [7.93, 3.81, 10.37], [5.61, 8.44, 5.28], [9.37, 8.19, 4.46], [4.16, 10.42, 3.19]]}}, "density": {"method": "The volume that VASP's r²SCAN+rVV10 gave after the learned potential's quench.", "known_error": "It was 4% from the measured density (root mean square) in 45 oxide glasses and dense films.", "g_per_cm3": 5.26}, "thermal_conductivity": {"method": "Calculated by the harmonic theory of Allen and Feldman, in r²SCAN+rVV10 without spin, by our plane-wave PAW DFT code. That relaxed the cell's atoms again at its volume, to 0.003 eV/Å, and found its force constants by perturbation theory, at 500 eV and Γ. They were interpolated to 4×4×4 wavevectors, with the long-ranged forces of the Born charges. A mode's diffusivity sums its couplings to the others by the heat flux, and we gave that sum's delta function a Gaussian's standard deviation of 1.2 meV, which is four spacings of the lower half of the modes. The modes have Bose–Einstein statistics, and the structure is frozen at every temperature. Anharmonicity, the long free paths of sound waves, any electrons' heat and a film's interfaces are left out.", "known_error": "It usually reads low, and it failed its check on films. For about 55 bulk oxide glasses at room temperature, it gave a median 0.8 of the measured value, and 0.65 to 1.1 for eight in ten. About a quarter of those were measured as diffusivities, which we multiplied by our own heat capacities. For 19 oxide and nitride films the median was 0.8 too, but that range was 0.5 to 1.6, and it predicted the changes between one laboratory's films no better than assuming none. In–Zn and In–Ga–Zn oxides read 0.45 to 0.75, and no oxide of Hf or Zr could be checked. Other temperatures are nearly unchecked, and the cold values can be much lower still, as Si₃N₄'s was at 100 K.", "at_300_k_w_per_m_k": 1.13, "along_x_y_and_z_at_300_k_w_per_m_k": [1.1, 1.14, 1.14], "by_temperature_w_per_m_k": {"100 K": 0.526, "150 K": 0.761, "200 K": 0.929, "250 K": 1.05, "300 K": 1.13, "400 K": 1.23, "500 K": 1.29, "600 K": 1.32}}, "dielectric_response": {"method": "Perturbation theory in r²SCAN+rVV10 by our DFT code, on a shifted 2×2×2 mesh, with the ions' part from the harmonic modes at Γ. One soft mode can dominate that part in a cell.", "known_error": "These weren't themselves checked against measurements. In 356 oxide cells both constants were a median 2% above those of a method in VASP, whose static constant erred by about 25% against measured oxides. That one was 1.6 to 1.8 times too high for five of nine films with much La or Zr, and only 0.4 to 0.6 of the four highest measured constants, those of Nb₂O₅, SrTa₂O₆, LaLuO₃ and a bismuth borate.", "electronic_dielectric_constant": 5.04, "static_dielectric_constant": 24.7, "mean_born_charges_e": {"O": -2.61, "Ti": 5.1, "Zr": 5.24}}, "notes_on_the_results": {"remarks": ["2 of the 6 melts showed Bragg peaks at first, and ended amorphous only when cooled again, faster."]}, "run_times": ["r²SCAN+rVV10 relaxation, perturbation theory with a field and Allen–Feldman sums in our DFT code (102 atoms): 558 s on 16 vCPUs (AMD EPYC)."]}